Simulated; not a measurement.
{"formula": "KNi2P2", "space_group": "C2/m", "property": "orbital make-up of the electronic states", "method": {"name": "r²SCAN, with Löwdin's projections of the states", "program": "our DFT code", "known_error": "In our tests on 61 crystals, our DFT code and VASP agreed within 0.05 eV on a centre and 1 point on a share nine times in ten, but another choice of orbitals often changes a share by 10 to 60% of itself, and typically moves a centre by 0.1 eV, or by 0.3 for an early metal's d and 0.7 for a metal's p."}, "notes": ["Our DFT code projects the states on free atoms' orbitals, made orthogonal by Löwdin's method, and our own script averages over energy, so counts and shares are approximate.", "A shell's centre is the mean energy of the middle 80% of its filled states, over all its element's atoms, and its marks are the means around their 10% and 90% points. Its count includes its share of the bonds, so a formally empty shell has one too.", "Energies are from the Fermi level, and states are counted down to −12 eV, or −17 for K 3p and P 3p. A shell may have gaps between its marks, so its centre is a mean and needn't be a level. Weight in a distant band can pull a mark far out, and the centre too.", "Densities of states are of both spins, and are converged to about 5%, except beside narrow peaks and in dips. Those at the Fermi level are averaged over about 0.1 eV, so beside a steep edge they take in its tail.", "The empty d shell of K isn't projected on, though those of Ca, Sr and Ba are. So the other atoms' figures take in part of that weight, and can read up to about a fifth higher than they would beside one of those three.", "The rest of the states lies in shells that aren't named, such as most elements' outer s, or in no orbital, as between the atoms. Most metals' empty p shells aren't projected on, so their neighbours' counts and shares take in part of that weight."], "structure": {"cell": {"a": 5.05, "b": 6.198, "c": 6.377, "beta": 108.73}, "sites": [["K", "2a", 0, 0, 0], ["Ni", "4h", 0, 0.203, 0.5], ["P", "4i", 0.3717, 0, 0.638]], "relaxed_in": "r²SCAN", "starting_structure": "a calculated one from the Alexandria database"}, "values": {"filled_shells": {"K 3p": {"electrons_per_atom": 6.0, "centre_eV": -15.01, "lower_mark_eV": -15.1, "upper_mark_eV": -14.9}, "Ni 3d": {"electrons_per_atom": 8.9, "centre_eV": -2.66, "lower_mark_eV": -4.8, "upper_mark_eV": -1.3}, "P 3p": {"electrons_per_atom": 3.9, "centre_eV": -4.31, "lower_mark_eV": -6.9, "upper_mark_eV": -1.2}}, "states_at_the_fermi_level_per_eV_per_atom": 0.28, "mean_states_per_eV_per_atom_in_ranges_from_the_fermi_level": {"−1.5 to 0 eV": 0.51, "−0.3 to 0 eV": 0.26, "0 to 0.3 eV": 0.3, "0 to 1.5 eV": 0.43}, "shares_at_the_fermi_level_percent": {"Ni 3d": 48, "P 3p": 41, "the rest": 11}, "states_at_the_fermi_level_per_eV_per_atom_of_its_element": {"Ni 3d": 0.33, "P 3p": 0.28}}, "ground_state": {"method": "r²SCAN", "program": "our DFT code", "energy_above_hull_meV_per_atom": 0, "magnetic_order": "none"}, "notes_on_the_results": {"notes": ["Within 1.5 eV of the Fermi level the density of states, per eV and atom and averaged over about 0.1 eV, is highest (1.09) at −1.40 eV. Within 1.5 eV of the Fermi level it is lowest (0.26) at −0.20 eV."]}, "run_times": {"this_property": ["Our DFT code, r²SCAN single point with density of states (5 atoms, 486 k-points, 3,179-point k-mesh for the density of states): 27 s on 16 vCPUs (Intel Xeon)."]}}